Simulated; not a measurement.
{"formula": "BiSb3O9", "space_group": "P2_1/m", "property": "Mössbauer parameters", "of": {"nucleus": "121Sb"}, "method": {"name": "r²SCAN", "program": "dft", "known_error": "In our tests its isomer shifts missed 16 measured ones by 0.5 mm/s on average, and its quadrupole couplings missed 83 measured ones of various elements, three of them Sb's, by 10% in the median."}, "notes": ["The parameters are for atoms at rest. Velocities are for the γ ray of 37.13 keV. The coupling is eQVzz, for the ground level's tabulated quadrupole moment Q of −543 mb (Stone, IAEA, INDC(NDS)-0833, 2021). A site's number counts its element's sites in the structure's order.", "The isomer shift is against InSb, from the density at the nucleus by a straight line that is fitted to the measured shifts of 16 sites. In our tests that line put InSb itself at +0.47 mm/s, and not at zero. How well it ranks similar crystals hasn't been tested.", "Spin–orbit coupling is left out, which can move the gradients at and beside Bi and Sb. In our tests it moved some heavy elements' by next to nothing, and Bi's in Bi₂Se₃ by over half."], "structure": {"cell": {"a": 5.456, "b": 7.516, "c": 8.077, "beta": 93.85}, "sites": [["Bi", "2e", 0.0461, 0.25, 0.4316], ["Sb", "2a", 0, 0, 0], ["Sb", "4f", 0.4704, 0.0052, 0.6993], ["O", "2e", 0.1052, 0.25, 0.9909], ["O", "2e", 0.3519, 0.25, 0.6628], ["O", "2e", 0.4204, 0.25, 0.3072], ["O", "4f", 0.1514, 0.5555, 0.7826], ["O", "4f", 0.272, 0.5352, 0.4717], ["O", "4f", 0.3161, 0.5615, 0.1155]], "relaxed_in": "r²SCAN", "starting_structure": "a calculated one from the Alexandria database"}, "values": {"sites": {"Sb1": {"isomer_shift_mm_per_s": 8.59, "quadrupole_coupling_mm_per_s": -4.34, "Vzz_1e21_V_per_m2": 9.91, "asymmetry": 0.65, "Vzz_axis": "towards a neighbouring O"}, "Sb2": {"isomer_shift_mm_per_s": 8.11, "quadrupole_coupling_mm_per_s": 3.34, "Vzz_1e21_V_per_m2": -7.63, "asymmetry": 0.24, "Vzz_axis": "at 23° to its shortest bond (to O)"}}, "mean_isomer_shift_mm_per_s": 8.27}, "ground_state": {"method": "r²SCAN", "program": "dft", "energy_above_hull_meV_per_atom": 2, "magnetic_order": "none"}, "notes_on_the_results": {"notes": ["By Löwdin's projections, Sb1's valence shell holds 0.97 s and 1.72 p electrons, of which the p orbital along the axis of Vzz holds 0.58 electrons, and the two across it 0.57 each on average; Sb2's valence shell holds 0.99 s and 1.74 p electrons, of which the p orbital along the axis of Vzz holds 0.58 electrons, and the two across it 0.58 each on average. These counts move charge from anions to cations, so they compare only between sites with like neighbours, and to about 0.03 electron. In our tests an imbalance of under 0.2 electron followed the gradient poorly. In a few test crystals an s electron was worth about −19 mm/s of shift, and a p electron +1.", "The remaining notes are on the crystal's structure and ground state.", "Without spin–orbit coupling, a wide gap in r²SCAN of an oxide of Bi is typically within about 10% of the measured edge of absorption."]}, "run_times": {"this_property": ["r²SCAN single point with electric field gradients (26 atoms, 126 k-points): 12 s on 16 vCPUs (AMD EPYC).", "r²SCAN single point (26 atoms, 126 k-points): 15 s on 16 vCPUs (AMD EPYC).", "Together these used 7.2 vCPU-minutes."]}}